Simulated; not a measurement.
{"formula": "ZrVO4", "space_group": "P2/c", "property": "lattice thermal conductivity", "of": {"temperature_K": 300}, "method": {"name": "the phonons' Boltzmann equation with three-phonon, four-phonon and isotope scattering but none by spins, and wave-like tunnelling between branches, on forces from r²SCAN+U", "program": "The DFT code, phono3py 4.13 and FourPhonon 1.3, with our own scripts for the force constants", "known_error": "In our test of r²SCAN near 300 K on 44 crystals that are bonded in three dimensions, it lay typically 13% above single crystals' measured values and 50% above polycrystals', and one in ten was off by a factor of 2. None of those was a metal or a magnet, or held hydrogen."}, "notes": ["The crystal is taken as perfectly ordered, and any mixing of its elements on one kind of site, as in a solid solution, would usually lower the conductivity, and greatly if their masses differ widely.", "The conductivity is a mean over directions, for the perfect lattice as it is at 0 K, whether or not that survives to this temperature.", "The force constants were fitted to the forces in 58 randomly displaced supercells, with Born charges found by perturbation theory with PBEsol+U, on the crystal as relaxed in that, with a U of 2.4 eV on V.", "The forces are those of the antiferromagnetic state that was calculated, at 0 K. Heat that the spins carry is left out, and so is their scattering of phonons. That scattering would lower the lattice's part, above all where the spins are disordered. In our test at 300 K, MnF₂, MnO and MnTe, and NiO and Fe₂O₃ with a U, came out at 0.7 to 1.4 times their measured conductivities, but Cr₂O₃ at 3.4 times.", "The strongest bonds set the cubic forces' share, which says little of a loosely held atom.", "The carriers' medians are weighted by the heat that each mode carries, and that of the free path needn't be the product of the other two. These medians follow whichever modes still carry the heat, so more scattering can raise them.", "Branches are counted from the lowest at each wavevector.", "The phonons' mesh has 729 wavevectors, and a listed mode's share of the heat is that of all its equivalent wavevectors together. The modes nearest Γ also stand for the longer waves that the mesh misses, so their shares, and those of the lowest frequencies, depend on the mesh.", "Tunnelling between branches is in the conductivity, and is left out of the shares of the heat and of the medians.", "The grains' walls are taken to scatter every phonon. The values by axis within one grain have the bulk crystal's tunnelling.", "An element's sites are numbered in the order in which the structure lists them.", "The heat capacity and the diffusivity too are the vibrations' alone.", "Wavevectors q are in the reciprocal axes of the conventional cell.", "The remaining notes are on the crystal's structure and ground state.", "r²SCAN+U can choose the wrong magnetic order, or give one to a crystal that really has none.", "A U can give moments to a compound with one d electron that really has none, as it does the metal SrVO₃, and VO₂, whose ions really pair."], "structure": {"cell": {"a": 4.865, "b": 5.153, "c": 5.022, "beta": 97}, "sites": [["Zr", "2e", 0, 0.2387, 0.25], ["V", "2f", 0.5, 0.6963, 0.25], ["O", "4g", 0.2377, 0.0811, 0.5958], ["O", "4g", 0.2548, 0.4345, 0.9836]], "relaxed_in": "r²SCAN+U (U = 1 eV on V)", "starting_structure": "a calculated one from the Alexandria database"}, "values": {"conductivity_W_per_m_K": 8.7, "conductivity_by_axis_W_per_m_K": {"a": 9.6, "b": 6.1, "c": 10}, "principal_conductivities_W_per_m_K": [6.1, 9.4, 11], "isotopically_pure_conductivity_W_per_m_K": 8.8, "conductivity_in_100_nm_grains_W_per_m_K": 6.2, "conductivity_by_axis_within_one_100_nm_grain_W_per_m_K": {"a": 6.4, "b": 4.7, "c": 7.4}, "frequency_below_which_heat_is_carried_in_100_nm_grains_cm-1": {"50%": 126, "90%": 352}, "percent_of_heat_by_the_lowest_three_branches_in_100_nm_grains": 63, "lattice_thermal_diffusivity_mm2_per_s": 3.0, "isochoric_heat_capacity_MJ_per_m3_K": 2.92, "heat_carriers": {"median_free_path_nm": 25, "median_speed_km_per_s": 4.0, "median_lifetime_ps": 5.7, "percent_of_heat_capacity_that_carries_half_the_heat": 1.0}, "frequency_below_which_heat_is_carried_cm-1": {"50%": 97, "90%": 291}, "percent_of_heat_by_frequency_cm-1": {"0 to 50": 13, "50 to 100": 39, "100 to 150": 21, "150 to 200": 8, "200 to 250": 6, "250 to 300": 4, "300 to 350": 2, "350 to 400": 2, "400 to 450": 1, "over 450": 4}, "percent_of_heat_by_branch": {"1": 19, "2": 28, "3": 26, "4": 2, "5": 3, "6": 4, "7 to 36": 18}, "modes_that_carry_the_most_heat": [{"branch": 3, "at": "q = (1/9, 0, 0)", "equivalent_wavevectors": 2, "frequency_cm-1": 68, "speed_km_per_s": 8.7, "lifetime_ps": 32, "percent_of_heat": 5.2}, {"branch": 3, "at": "q = (0, 0, 1/9)", "equivalent_wavevectors": 2, "frequency_cm-1": 64, "speed_km_per_s": 8.6, "lifetime_ps": 29, "percent_of_heat": 4.2}, {"branch": 2, "at": "q = (1/9, 0, 1/9)", "equivalent_wavevectors": 2, "frequency_cm-1": 55, "speed_km_per_s": 4.8, "lifetime_ps": 49, "percent_of_heat": 1.8}, {"branch": 3, "at": "q = (0, 1/9, 1/9)", "equivalent_wavevectors": 4, "frequency_cm-1": 83, "speed_km_per_s": 7.8, "lifetime_ps": 8.7, "percent_of_heat": 1.8}, {"branch": 2, "at": "q = (1/9, 1/9, 0)", "equivalent_wavevectors": 4, "frequency_cm-1": 48, "speed_km_per_s": 4.5, "lifetime_ps": 24, "percent_of_heat": 1.7}, {"branch": 2, "at": "q = (1/9, 1/9, 1/9)", "equivalent_wavevectors": 4, "frequency_cm-1": 63, "speed_km_per_s": 4.4, "lifetime_ps": 26, "percent_of_heat": 1.5}, {"branch": 2, "at": "q = (0, 0, 1/9)", "equivalent_wavevectors": 2, "frequency_cm-1": 31, "speed_km_per_s": 4.1, "lifetime_ps": 42, "percent_of_heat": 1.5}, {"branch": 3, "at": "q = (1/9, 0, −1/9)", "equivalent_wavevectors": 2, "frequency_cm-1": 83, "speed_km_per_s": 7.9, "lifetime_ps": 12, "percent_of_heat": 1.4}], "heat_capacity_weighted_anharmonic_linewidth_percent_of_frequency": 1.8, "cubic_forces_at_classical_thermal_displacements_percent_of_harmonic": 13, "four_phonon_percent_of_heat_carrying_phonons_scattering": 4, "tunnelling_percent_of_conductivity": 6}, "ground_state": {"method": "r²SCAN+U", "program": "dft", "energy_above_hull_meV_per_atom": 5, "magnetic_order": "antiferromagnetic"}, "notes_on_the_results": {"notes": ["The direction of the lowest principal value lies along b.", "The conductivity would be 4% higher without four-phonon scattering, and unchanged in the relaxation-time approximation.", "Our own correction for the longest sound waves, which phono3py's mesh samples poorly, gives 13% of the conductivity.", "Tunnelling isn't calculated again for the mean values without four-phonon scattering, with one isotope of each element and in grains, but is held at 0.50 W/(m K).", "By the fitted force constants, the lowest optical mode at Γ is 151 cm⁻¹, with 84% of its kinetic energy on Zr; and the lowest mode of the waves that double the cell, at q = (0, 1/2, 0), is 99 cm⁻¹, moving the atoms mostly along c, with 45% of its kinetic energy on V, 39% on Zr and 16% on O (16% on O2).", "A separate calculation of its harmonic spectrum, by frozen waves, found no imaginary mode at its own wavevectors."]}, "run_times": {"this_property": ["Drawing of randomly displaced supercells: 5 s on 4 vCPUs (Intel Xeon).", "r²SCAN+U single point, 11 runs (spin-polarised): from 4 s (72 atoms, 12 k-points) to 7 s (120 atoms, 12 k-points) on one H100 GPU, summing to 59 s.", "r²SCAN+U single point, 45 runs (spin-polarised): from 36 s (72 atoms, 12 k-points) to 3.5 min (120 atoms, 12 k-points) on 16 vCPUs, summing to 74 min.", "r²SCAN+U single point, 6 runs (spin-polarised): from 2.1 min (72 atoms, 12 k-points) to 8.4 min (120 atoms, 2×2×2 k-mesh) on 4 vCPUs, summing to 24 min.", "PBEsol+U single point, 2 runs (24 atoms, spin-polarised): 9 s (24 k-points, light settings) and 15 s (40 k-points) on 4 vCPUs (Intel Xeon).", "PBEsol+U single point, 3 runs (24 atoms, spin-polarised): from 4 s (24 k-points, light settings) to 27 s (168 k-points) on 16 vCPUs, summing to 36 s.", "PBEsol+U search for the lowest filling of the orbitals, 2 runs (24 atoms, 12 k-points, spin-polarised, light settings): 10 s each on 4 vCPUs (AMD EPYC).", "PBEsol+U relaxation (24 atoms, 40 k-points, spin-polarised, 6 steps): 9 s on 16 vCPUs (AMD EPYC).", "PBEsol+U single point with band energies (24 atoms, 168 k-points, bands at 90 k-points, spin-polarised): 4 s on one H100 GPU.", "PBEsol+U single point with band energies (24 atoms, 168 k-points, bands at 10 k-points, spin-polarised): 7 s on 16 vCPUs (AMD EPYC 9R05).", "PBEsol+U DFPT permittivity and Born charges with their ground state (24 atoms, 90 k-points, 144-point k-mesh for the field's response in a reduced basis, spin-polarised): 4.5 min on 16 vCPUs (AMD EPYC).", "phono3py and FourPhonon, phonon Boltzmann transport with three-phonon scattering and randomly sampled four-phonon processes, after a fit of force constants to given forces (12 atoms, 729 three-phonon q-points): 8.8 min on 16 vCPUs (Intel Xeon).", "Together these used 25 vCPU-hours and 63 s of an H100."]}}